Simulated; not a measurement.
{"formula": "La2Ni6GaSi", "space_group": "C2/m", "property": "relaxed structure and formation energy", "method": {"name": "r²SCAN", "program": "dft", "known_error": "On alloys and other crystals with few anions or none in our tests, it missed measured formation enthalpies by 0.05 eV per atom and volumes by 1.5% on average. Its competing phases and elements may have used any of our builds. Put on one zero, their energies agreed within 0.13 meV per atom in nine of ten, but about one magnetic run in fifty ended in another state."}, "notes": ["A learned potential took the relaxation's first steps, and DFT finished it. No distortion of lower symmetry was looked for, except any that an order of spins or orbitals brings, so the crystal may be unstable against one.", "The hull is built from a list of measured and predicted phases of these elements, in the same method. Most of those were relaxed by a learned potential and then loosely by DFT, which in a few left the potential's cell as it was.", "In our tests the cohesive energies of 22 transition metals missed by 0.4 eV per atom on average, and a compound carries its elements' errors in proportion.", "The states at the Fermi level are averaged over about 0.1 eV.", "A label such as Ni1 counts that element's sites, in the structure's order.", "Our list of phases has no other structure of this formula, so none was compared."], "structure": {"cell": {"a": 11.266, "b": 4.991, "c": 7.838, "beta": 131.35}, "sites": [["La", "4i", 0.2472, 0, 0.7963], ["Ni", "4i", 0.2506, 0, 0.4055], ["Ni", "8j", 0.026, 0.25, 0.2828], ["Ga", "2a", 0, 0, 0], ["Si", "2d", 0, 0.5, 0.5]], "relaxed_in": "r²SCAN", "before_relaxation": {"source": "a calculated one from the Alexandria database", "space_group": "C2/m", "cell": {"a": 11.314, "b": 5.036, "c": 7.918, "beta": 131.55}, "sites": [["La", "4i", 0.2472, 0, 0.7934], ["Ni", "4i", 0.2507, 0, 0.4059], ["Ni", "8j", 0.0221, 0.25, 0.2795], ["Ga", "2a", 0, 0, 0], ["Si", "2d", 0, 0.5, 0.5]]}}, "values": {"formation_energy_eV_per_atom": -0.443, "energy_above_hull_meV_per_atom": 67, "cohesive_energy_eV_per_atom": 4.77, "band_gap_eV": 0.0, "states_at_fermi_level_per_eV_per_atom": 0.66, "unenhanced_sommerfeld_coefficient_mJ_per_K2_per_mol_of_atoms": 1.56, "density_g_per_cm3": 7.31, "volume_Å3_per_atom": 16.54, "magnetic_order": "none", "dimensions_of_bonding": 3, "is_polar": false, "nearest_neighbours_Å": {"Ni–Si": 2.28, "Ni–Ni": 2.38, "Ni–Ga": 2.39, "La–Ni": 2.96}, "neighbours": {"La": "11 Ni at 2.96 to 3.27 Å, 2 Si at 3.29 Å, 2 Ga at 3.30 Å and 2 La at 4.02 Å", "Ni1": "6 Ni (2 at 2.38, 2 at 2.39 and 2 at 2.91 Å), 1 Si at 2.39 Å, 1 Ga at 2.49 Å and 3 La (2 at 2.96 and 1 at 3.09 Å)", "Ni2": "1 Si at 2.28 Å, 4 Ni at 2.38 to 2.50 Å, 1 Ga at 2.39 Å and 4 La at 2.98 to 3.27 Å", "Ga": "6 Ni (4 at 2.39 and 2 at 2.49 Å) and 4 La at 3.30 Å", "Si": "6 Ni (4 at 2.28 and 2 at 2.39 Å) and 4 La at 3.29 Å"}, "lowest_mixture_of_other_formulas": [{"formula": "LaNi4Ga", "space_group": "Cmmm", "share_of_atoms": 0.6, "formation_energy_eV_per_atom": -0.408, "structure_is_by_analogy": true}, {"formula": "LaNi2Si", "space_group": "R-3m", "share_of_atoms": 0.4, "formation_energy_eV_per_atom": -0.661}], "energy_above_that_mixture_meV_per_atom": 67}, "notes_on_the_results": {"notes": ["The formation energy is relative to double hcp La, ferromagnetic fcc Ni, α-Ga and diamond Si.", "No lower state came from starting with parallel or opposed spins."]}, "run_times": {"relaxation_and_ground_state": ["The learned potential PET-OMat, first guess at the structure, which DFT may not use (10 atoms): 9 s on 4 vCPUs (Intel Xeon).", "r²SCAN single point, 3 runs (10 atoms): from 14 s (200 k-points, light settings) to 18 s (240 k-points, light settings) on 4 vCPUs (AMD EPYC), summing to 48 s.", "r²SCAN single point, 9 runs: from 6 s (10 atoms, 200 k-points, spin-polarised, light settings) to 28 s (20 atoms, 120 k-points, spin-polarised, light settings) on 16 vCPUs (AMD EPYC), summing to 2.3 min.", "r²SCAN relaxation (10 atoms, 256 k-points, 6 steps): 18 s on 16 vCPUs (AMD EPYC).", "r²SCAN single point with band energies (10 atoms, 288 k-points, bands at 368 k-points): 23 s on 16 vCPUs (AMD EPYC).", "Together these used 52 vCPU-minutes."]}}